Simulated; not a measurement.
{"formula": "CaMoO4", "space_group": "I4_1/a", "property": "point defect", "of": {"defect": "Li on Ca's site"}, "method": {"name": "r²SCAN supercell at one k-point, searched from several starting structures in PBEsol, corrected for its size, and set against HSE06's band edges, with the energies of the states that are stable or nearly so from a larger supercell of 144 atoms", "program": "VASP 6.6.1, with our DFT code for the band edges and the permittivity, and pydefect 0.10.1 for the correction", "known_error": "Twenty-four acceptors' levels were 0.26 eV from measured ones on average, and mostly too deep, and localised holes were up to 0.8 eV too deep; formation energies were 0.5 eV off for Schottky and Frenkel pairs, nearly all in halides, and a like calculation of neutral oxygen vacancies was 0.8 eV off; those tests had no larger supercell, with which 21 acceptors' error fell from 0.22 to 0.16 eV."}, "notes": ["Charges from +1 to −1 were calculated, in a supercell of 60 atoms whose images lie 10.0 Å apart. There, at one mean-value k-point, away from Γ, VASP relaxed 14 defect structures with PBEsol, and then, with r²SCAN, the best at each charge that the defect held. A relaxation stops, often at its first step in the second functional, once it is predicted to gain under 4 meV more in the first or 8 meV in the second, and that gain is counted. One that runs out of steps may have up to 50 meV left. The size correction (after Kumagai and Oba) uses a static permittivity of 9.5 to 11.6 by axis.", "The remaining notes are on the crystal's structure and ground state.", "In a wide-gap oxide of Ti, V, Nb, Ta, Mo or W, the gap in r²SCAN is typically 0 to 15% below the measured edge of absorption, by our tests."], "caution": "Some of these results are doubtful; see the notes after them.", "values": {"host_band_gap_eV": 4.88, "stable_charges": [1, 0, -1], "transition_levels": [{"charges": "+1/0", "above_valence_band_eV": 0.92, "below_conduction_band_eV": 3.97}, {"charges": "0/-1", "above_valence_band_eV": 0.94, "below_conduction_band_eV": 3.94, "kind": "hole localised at the defect"}], "formation_energy_with_fermi_level_at_valence_band_top_eV": {"+1": 1.42, "0": 2.34, "-1": 3.28}, "formation_energy_with_fermi_level_in_mid_gap_eV": 0.84, "growth_for_these_energies": {"favours_the_defect": "most", "chemical_potentials_from_elements_at_0_K_eV": {"Li": -3.44, "Ca": -7.15}, "in_equilibrium_with": ["O₂ gas at 1000 K and 1 bar", "solid MoO₃ from the Materials Project", "solid Li₂MoO₄ from the Materials Project"]}, "unpaired_electrons": {"+1": 0, "0": 1, "-1": 0}, "capture_of_a_carrier": {"charge_before": 0, "captures": "electron", "zero_phonon_line_eV": 3.94, "relaxation_energy_eV": 1.11, "mean_phonon_energy_meV": 66, "huang_rhys_factor": 16.7, "classical_barrier_to_nonradiative_capture_eV": 1.81, "emission_peak_if_radiative_eV": 2.83, "emission_width_at_300_K_eV": 0.69}}, "structure": {"origin_choice": 2, "cell": {"a": 5.226, "c": 11.382}, "sites": [["Ca", "4a", 0, 0.25, 0.125], ["Mo", "4b", 0, 0.25, 0.625], ["O", "16f", 0.1505, 0.0075, 0.7098]], "relaxed_in": "r²SCAN", "starting_structure": "a measured one from the Crystallography Open Database"}, "ground_state": {"method": "r²SCAN", "program": "our DFT code", "energy_above_hull_meV_per_atom": 0, "magnetic_order": "none"}, "notes_on_the_results": {"notes": ["Aligned by the mean electrostatic potential, HSE06's valence-band top lies 0.70 eV below r²SCAN's, and its conduction-band bottom 0.38 eV above r²SCAN's, whose gap is 3.80 eV with the supercell's settings. Unless it is said below, a deep level stays put while those edges move, so its depth changes by that edge's shift.", "With r²SCAN, VASP also relaxed the states that are stable or nearly so in a larger supercell, of 144 atoms whose images lie 12.5 Å apart, and corrected them likewise. That changed their energies by +0.09 eV at +1, +0.01 eV at 0 with the hole trapped and +0.02 eV at −1. The results include those changes, while the structures, the relaxation that follows a capture and any other state's energy are the first cell's. Counting from the valence-band top, the first cell alone gave (+1/−1) at 0.96 eV.", "At the level (0/−1) the hole is localised on a pair of O that were 2.84 Å apart. Its energy is taken from the orbital that it empties, in the distorted cell with that orbital filled, since r²SCAN would spread it out, and moves with the valence-band top from r²SCAN to HSE06.", "At a charge of −1, it has 4 O at 2.00 to 2.61 Å, where Ca had 8 O at 2.45 Å (of which 4 O are now 2.86 to 3.18 Å away), and lies 0.7 Å off the site. At a charge of +1, it has 4 O at 2.03 to 2.60 Å, where Ca had 8 O at 2.45 Å (of which 4 O are now 2.72 to 2.83 Å away), and lies 0.6 Å off the site, and one O atom has moved 1.0 Å off its site, and two O have formed a bond of 1.47 Å. At a charge of 0 the defect has the localised hole. It is shared by two O, which close from 2.84 to 2.38 Å and hold 39% of its orbital each.", "At a charge of 0 the defect can capture an electron from the conduction-band bottom, which frees 3.94 eV. The atoms then move, by 2.8 amu^½ Å in mass-weighted distance, and give 1.11 eV to phonons, so the emission peaks at 2.83 eV. Of that relaxation, 0.35 eV is the correction for the cell's size, mostly for the ions' polarisation beyond it. The motion and its forces are only those within the cell. By the forces that set off that motion, the phonons' mean energy is 66 meV, and so the Huang–Rhys factor is 17. That makes the band 0.64 eV wide at half its height in the cold, and 0.69 eV at 300 K. The two states' parabolas cross 1.8 eV up, which is the classical barrier to capture without light. Any error in HSE06's gap passes into these energies. Stiff modes rule the phonons' mean energy, so the Huang–Rhys factor is a lower bound. The electron is taken from its band's edge, though by this method it first traps itself in this crystal, by 0.70 eV, which would lower the zero-phonon line by as much. In our tests in GaN, this method's emission peaks were 0.15 to 0.9 eV too low.", "By this method a hole also traps itself in the perfect crystal, by 0.41 eV, so no more than the rest of its depth binds it to the defect.", "O₂ is taken as no richer than at 1000 K and 1 bar, and all else is at 0 K. With the Fermi level less than 1.60 eV below the conduction-band bottom its energy is below zero, so it would form until it had pushed the Fermi level back.", "The charge 0 is stable by only 0.01 eV, which is within this method's error, so it may not be stable at all. This Li has no valence electron left to give once the defect's charge is −1, so at +1 the further holes are on the host's atoms. Only the nearest neighbours are listed, so longer bonds may be left out. In such a compound of Mo, HSE06's gap may be too wide as well as too narrow, and the levels' depths err with it. The edges' error also passes into the formation energies of charged states, and of those with a shallow or localised carrier.", "The remaining notes are on the crystal's structure and ground state.", "Learned potentials relaxed some other structures of this formula and put them higher, and DFT didn't calculate them, so one may still be lower."]}, "run_times": {"this_property": ["Our DFT code, r²SCAN single point (12 atoms, 75 k-points): 8 s on 4 vCPUs (AMD EPYC).", "Our DFT code, HSE06 single point with band energies (12 atoms, 32 k-points, bands at 2 k-points): 21 s on 16 vCPUs (AMD EPYC).", "Our DFT code, r²SCAN single point with band energies (12 atoms, 128 k-points, bands at 4 k-points): 6 s on 4 vCPUs (AMD EPYC).", "Our DFT code, r²SCAN DFPT Γ-point phonons, permittivity and Born charges with their ground state (12 atoms, 75 k-points, further k-points of its own for the field's response): 16 s on 16 vCPUs (AMD EPYC).", "pydefect, finite-size charge corrections, 27 runs: 1 to 4 s each on 4 vCPUs, summing to 63 s.", "Its runs, timed or not, include those on the perfect crystal, and any on an element, but not those behind its hull of competing phases."]}}